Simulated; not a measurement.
{"material": "amorphous B₀.₆Lu₀.₄O₁.₅ on GaN", "family": "amorphous insulators on GaN and silicon carbide", "design": {"channel": "GaN", "host": "B", "guest": "Lu", "share": 0.4, "nitrogen": 0}, "what": "one periodic stack of amorphous B₀.₆Lu₀.₄O₁.₅ and GaN(0001), with two interfaces", "formula": "Ga120Lu20B30H18N120O84", "method": "Quenched from the melt with the learned potential PET-MAD, and partly relaxed in r²SCAN with the channel's inner planes held. The barriers use this stack's line-up, HSE06 edges for the channel, and dielectric-dependent PBE0 edges for the vibrating glass. The channel is two mirrored halves, whose backs are capped with hydrogen and face each other across a gap.", "check_against_measurements": {"summary": "Barriers for holes were compared with 18 photoemission values from three groups, mostly of simple oxides on GaN. A change of insulator within one group's values was 0.63 eV off, against 1.03 eV for predicting no change, but among the metal oxides alone it was hardly better than predicting no change. Barriers for electrons failed the same check (1.6 eV off, no better than no change), and oxynitrides, the interface's own dipole and the other properties are unchecked.", "properties": {"barrier for holes": {"bar": "missed, with an error in a change of 0.63 eV, where 0.5 was allowed and predicting no change gives 1.03", "least_change_taken_as_resolved": "0.65 eV"}}, "failed": {"barrier for electrons": "an error in a change of 1.63 eV, against a bar of 0.50 and 1.60 for predicting no change"}}, "known_limit": "Against 12 measured cases on GaN and SiC, ten of this method's conduction edges were within about 0.8 eV, as often high as low. MgO's was about 3 eV too low, and that of an oxide of Al and Ti 1.5 eV too high. So a change in the barrier for electrons between insulators was no better than predicting none.", "caveats": ["By our own rule, a cell is partly crystallised if its cations' strongest Bragg peak is over half a perfect crystal's. Glassy ones have 0.15 to 0.4 of it, and some lie between.", "The hybrid's gaps of these glasses can miss those of real films by about 2 eV either way. Silica's is 9.9 eV against a measured 8.9 (Afanas'ev and Stesmans, 2000), and MgO's barriers on GaN are 2.3 eV for holes and 0.1 for electrons, against a measured 1.2 and 2.8 (Supardan and colleagues, 2019)."], "quench_ps": 13.8, "partly_crystallised": false, "strongest_bragg_peak_of_the_cations": 0.141, "barriers_ev": {"electrons": 2.89, "holes": 1.598}, "r2scan_gap_at_one_k_point_ev": 2.363, "largest_force_left_ev_angstrom": 0.135, "structure_from_learned_potential": {"lattice_angstrom": [[9.567, 5.524, 0.0], [-9.567, 5.524, 0.0], [0.0, 0.0, 45.854]], "sites_fractional": [["Ga", 0.9932, 0.5005, 0.6112], ["Ga", 0.1636, 0.8322, 0.6113], ["Ga", 0.001, 0.0016, 0.6119], ["Ga", 0.1644, 0.3368, 0.6083], ["Ga", 0.3247, 0.6697, 0.6102], ["Ga", 0.3332, 0.1699, 0.6083], ["Ga", 0.4924, 0.5014, 0.6149], ["Ga", 0.6705, 0.8298, 0.614], ["Ga", 0.4967, 0.0053, 0.6136], ["Ga", 0.6603, 0.3356, 0.6138], ["Ga", 0.8319, 0.6648, 0.6088], ["Ga", 0.8369, 0.1699, 0.6104], ["N", 0.1589, 0.6651, 0.5965], ["N", 0.3317, 0.9997, 0.5975], ["N", 0.1646, 0.168, 0.5968], ["N", 0.3313, 0.5055, 0.5976], ["N", 0.5016, 0.8374, 0.6003], ["N", 0.4995, 0.3409, 0.5974], ["N", 0.6616, 0.6622, 0.598], ["N", 0.8316, 0.9985, 0.5985], ["N", 0.6659, 0.1686, 0.5999], ["N", 0.8254, 0.4943, 0.5968], ["N", 0.9995, 0.8355, 0.5976], ["N", 0.9979, 0.3377, 0.5965], ["Ga", 0.1653, 0.666, 0.5546], ["Ga", 0.3335, 0.9994, 0.555], ["Ga", 0.166, 0.1662, 0.5545], ["Ga", 0.3345, 0.5011, 0.5551], ["Ga", 0.5012, 0.8346, 0.5563], ["Ga", 0.5015, 0.3361, 0.5553], ["Ga", 0.6649, 0.6654, 0.5555], ["Ga", 0.8327, 0.999, 0.5556], ["Ga", 0.6663, 0.1673, 0.5561], ["Ga", 0.8319, 0.4982, 0.5549], ["Ga", 0.0005, 0.834, 0.555], ["Ga", 0.9996, 0.3344, 0.5544], ["N", 0.0, 0.5, 0.5413], ["N", 0.1667, 0.8333, 0.5413], ["N", 0.0, 0.0, 0.5413], ["N", 0.1667, 0.3333, 0.5413], ["N", 0.3333, 0.6667, 0.5413], ["N", 0.3333, 0.1667, 0.5413], ["N", 0.5, 0.5, 0.5413], ["N", 0.6667, 0.8333, 0.5413], ["N", 0.5, 0.0, 0.5413], ["N", 0.6667, 0.3333, 0.5413], ["N", 0.8333, 0.6667, 0.5413], ["N", 0.8333, 0.1667, 0.5413], ["Ga", 0.0, 0.5, 0.4986], ["Ga", 0.1667, 0.8333, 0.4986], ["Ga", 0.0, 0.0, 0.4986], ["Ga", 0.1667, 0.3333, 0.4986], ["Ga", 0.3333, 0.6667, 0.4986], ["Ga", 0.3333, 0.1667, 0.4986], ["Ga", 0.5, 0.5, 0.4986], ["Ga", 0.6667, 0.8333, 0.4986], ["Ga", 0.5, 0.0, 0.4986], ["Ga", 0.6667, 0.3333, 0.4986], ["Ga", 0.8333, 0.6667, 0.4986], ["Ga", 0.8333, 0.1667, 0.4986], ["N", 0.1667, 0.6667, 0.4847], ["N", 0.3333, 1.0, 0.4847], ["N", 0.1667, 0.1667, 0.4847], ["N", 0.3333, 0.5, 0.4847], ["N", 0.5, 0.8333, 0.4847], ["N", 0.5, 0.3333, 0.4847], ["N", 0.6667, 0.6667, 0.4847], ["N", 0.8333, 1.0, 0.4847], ["N", 0.6667, 0.1667, 0.4847], ["N", 0.8333, 0.5, 0.4847], ["N", 0.0, 0.8333, 0.4847], ["N", 1.0, 0.3333, 0.4847], ["Ga", 0.1667, 0.6667, 0.442], ["Ga", 0.3333, 1.0, 0.442], ["Ga", 0.1667, 0.1667, 0.442], ["Ga", 0.3333, 0.5, 0.442], ["Ga", 0.5, 0.8333, 0.442], ["Ga", 0.5, 0.3333, 0.442], ["Ga", 0.6667, 0.6667, 0.442], ["Ga", 0.8333, 1.0, 0.442], ["Ga", 0.6667, 0.1667, 0.442], ["Ga", 0.8333, 0.5, 0.442], ["Ga", 0.0, 0.8333, 0.442], ["Ga", 1.0, 0.3333, 0.442], ["N", 0.0, 0.5, 0.428], ["N", 0.1667, 0.8333, 0.428], ["N", 0.0, 0.0, 0.428], ["N", 0.1667, 0.3333, 0.428], ["N", 0.3333, 0.6667, 0.428], ["N", 0.3333, 0.1667, 0.428], ["N", 0.5, 0.5, 0.428], ["N", 0.6667, 0.8333, 0.428], ["N", 0.5, 0.0, 0.428], ["N", 0.6667, 0.3333, 0.428], ["N", 0.8333, 0.6667, 0.428], ["N", 0.8333, 0.1667, 0.428], ["Ga", 0.0, 0.5, 0.3853], ["Ga", 0.1667, 0.8333, 0.3853], ["Ga", 0.0, 0.0, 0.3853], ["Ga", 0.1667, 0.3333, 0.3853], ["Ga", 0.3333, 0.6667, 0.3853], ["Ga", 0.3333, 0.1667, 0.3853], ["Ga", 0.5, 0.5, 0.3853], ["Ga", 0.6667, 0.8333, 0.3853], ["Ga", 0.5, 0.0, 0.3853], ["Ga", 0.6667, 0.3333, 0.3853], ["Ga", 0.8333, 0.6667, 0.3853], ["Ga", 0.8333, 0.1667, 0.3853], ["N", 0.1667, 0.6667, 0.3714], ["N", 0.3333, 1.0, 0.3714], ["N", 0.1667, 0.1667, 0.3714], ["N", 0.3333, 0.5, 0.3714], ["N", 0.5, 0.8333, 0.3714], ["N", 0.5, 0.3333, 0.3714], ["N", 0.6667, 0.6667, 0.3714], ["N", 0.8333, 1.0, 0.3714], ["N", 0.6667, 0.1667, 0.3714], ["N", 0.8333, 0.5, 0.3714], ["N", 0.0, 0.8333, 0.3714], ["N", 1.0, 0.3333, 0.3714], ["H", 0.3333, 1.0, 0.3491], ["H", 0.1667, 0.1667, 0.3491], ["H", 0.3333, 0.5, 0.3491], ["H", 0.5, 0.8333, 0.3491], ["H", 0.6667, 0.6667, 0.3491], ["H", 0.6667, 0.1667, 0.3491], ["H", 0.8333, 0.5, 0.3491], ["H", 0.0, 0.8333, 0.3491], ["H", 1.0, 0.3333, 0.3491], ["Ga", 0.999, 0.4983, 0.0021], ["Ga", 0.1683, 0.8306, 0.0012], ["Ga", 0.001, 0.9971, 0.9989], ["Ga", 0.1702, 0.3317, 0.995], ["Ga", 0.3344, 0.6681, 0.004], ["Ga", 0.3324, 0.167, 0.0012], ["Ga", 0.5017, 0.4921, 0.9989], ["Ga", 0.6549, 0.8244, 0.9988], ["Ga", 0.5029, 0.0027, 0.0009], ["Ga", 0.6663, 0.3272, 0.9998], ["Ga", 0.8342, 0.6577, 0.9996], ["Ga", 0.8339, 0.1642, 0.0073], ["N", 0.1662, 0.6635, 0.0158], ["N", 0.3336, 0.9995, 0.0139], ["N", 0.1635, 0.1657, 0.0136], ["N", 0.3366, 0.499, 0.0125], ["N", 0.5004, 0.8358, 0.0157], ["N", 0.5027, 0.3299, 0.0151], ["N", 0.6677, 0.6638, 0.012], ["N", 0.8279, 0.9917, 0.0122], ["N", 0.6693, 0.1658, 0.0161], ["N", 0.8299, 0.4924, 0.0154], ["N", 0.9989, 0.8291, 0.013], ["N", 0.0037, 0.331, 0.0132], ["Ga", 0.1666, 0.6667, 0.0577], ["Ga", 0.3335, 0.0003, 0.0566], ["Ga", 0.1663, 0.1673, 0.0559], ["Ga", 0.3338, 0.4986, 0.0559], ["Ga", 0.5008, 0.8344, 0.0575], ["Ga", 0.5008, 0.3332, 0.0569], ["Ga", 0.6666, 0.6656, 0.0557], ["Ga", 0.8326, 0.9969, 0.0567], ["Ga", 0.6658, 0.1673, 0.0581], ["Ga", 0.8322, 0.4987, 0.0571], ["Ga", 0.9997, 0.8326, 0.0561], ["Ga", 0.003, 0.3348, 0.0568], ["N", 0.0, 0.5, 0.0706], ["N", 0.1667, 0.8333, 0.0706], ["N", 0.0, 0.0, 0.0706], ["N", 0.1667, 0.3333, 0.0706], ["N", 0.3333, 0.6667, 0.0706], ["N", 0.3333, 0.1667, 0.0706], ["N", 0.5, 0.5, 0.0706], ["N", 0.6667, 0.8333, 0.0706], ["N", 0.5, 0.0, 0.0706], ["N", 0.6667, 0.3333, 0.0706], ["N", 0.8333, 0.6667, 0.0706], ["N", 0.8333, 0.1667, 0.0706], ["Ga", 0.0, 0.5, 0.1133], ["Ga", 0.1667, 0.8333, 0.1133], ["Ga", 0.0, 0.0, 0.1133], ["Ga", 0.1667, 0.3333, 0.1133], ["Ga", 0.3333, 0.6667, 0.1133], ["Ga", 0.3333, 0.1667, 0.1133], ["Ga", 0.5, 0.5, 0.1133], ["Ga", 0.6667, 0.8333, 0.1133], ["Ga", 0.5, 0.0, 0.1133], ["Ga", 0.6667, 0.3333, 0.1133], ["Ga", 0.8333, 0.6667, 0.1133], ["Ga", 0.8333, 0.1667, 0.1133], ["N", 0.1667, 0.6667, 0.1272], ["N", 0.3333, 1.0, 0.1272], ["N", 0.1667, 0.1667, 0.1272], ["N", 0.3333, 0.5, 0.1272], ["N", 0.5, 0.8333, 0.1272], ["N", 0.5, 0.3333, 0.1272], ["N", 0.6667, 0.6667, 0.1272], ["N", 0.8333, 1.0, 0.1272], ["N", 0.6667, 0.1667, 0.1272], ["N", 0.8333, 0.5, 0.1272], ["N", 0.0, 0.8333, 0.1272], ["N", 1.0, 0.3333, 0.1272], ["Ga", 0.1667, 0.6667, 0.1699], ["Ga", 0.3333, 1.0, 0.1699], ["Ga", 0.1667, 0.1667, 0.1699], ["Ga", 0.3333, 0.5, 0.1699], ["Ga", 0.5, 0.8333, 0.1699], ["Ga", 0.5, 0.3333, 0.1699], ["Ga", 0.6667, 0.6667, 0.1699], ["Ga", 0.8333, 1.0, 0.1699], ["Ga", 0.6667, 0.1667, 0.1699], ["Ga", 0.8333, 0.5, 0.1699], ["Ga", 0.0, 0.8333, 0.1699], ["Ga", 1.0, 0.3333, 0.1699], ["N", 0.0, 0.5, 0.1839], ["N", 0.1667, 0.8333, 0.1839], ["N", 0.0, 0.0, 0.1839], ["N", 0.1667, 0.3333, 0.1839], ["N", 0.3333, 0.6667, 0.1839], ["N", 0.3333, 0.1667, 0.1839], ["N", 0.5, 0.5, 0.1839], ["N", 0.6667, 0.8333, 0.1839], ["N", 0.5, 0.0, 0.1839], ["N", 0.6667, 0.3333, 0.1839], ["N", 0.8333, 0.6667, 0.1839], ["N", 0.8333, 0.1667, 0.1839], ["Ga", 0.0, 0.5, 0.2266], ["Ga", 0.1667, 0.8333, 0.2266], ["Ga", 0.0, 0.0, 0.2266], ["Ga", 0.1667, 0.3333, 0.2266], ["Ga", 0.3333, 0.6667, 0.2266], ["Ga", 0.3333, 0.1667, 0.2266], ["Ga", 0.5, 0.5, 0.2266], ["Ga", 0.6667, 0.8333, 0.2266], ["Ga", 0.5, 0.0, 0.2266], ["Ga", 0.6667, 0.3333, 0.2266], ["Ga", 0.8333, 0.6667, 0.2266], ["Ga", 0.8333, 0.1667, 0.2266], ["N", 0.1667, 0.6667, 0.2405], ["N", 0.3333, 1.0, 0.2405], ["N", 0.1667, 0.1667, 0.2405], ["N", 0.3333, 0.5, 0.2405], ["N", 0.5, 0.8333, 0.2405], ["N", 0.5, 0.3333, 0.2405], ["N", 0.6667, 0.6667, 0.2405], ["N", 0.8333, 1.0, 0.2405], ["N", 0.6667, 0.1667, 0.2405], ["N", 0.8333, 0.5, 0.2405], ["N", 0.0, 0.8333, 0.2405], ["N", 1.0, 0.3333, 0.2405], ["H", 0.3333, 1.0, 0.2628], ["H", 0.1667, 0.1667, 0.2628], ["H", 0.3333, 0.5, 0.2628], ["H", 0.5, 0.8333, 0.2628], ["H", 0.6667, 0.6667, 0.2628], ["H", 0.6667, 0.1667, 0.2628], ["H", 0.8333, 0.5, 0.2628], ["H", 0.0, 0.8333, 0.2628], ["H", 1.0, 0.3333, 0.2628], ["O", 0.6203, 0.3216, 0.6543], ["B", 0.1931, 0.4657, 0.7925], ["B", 0.086, 0.1587, 0.8393], ["O", 0.4479, 0.1656, 0.8451], ["O", 0.1777, 0.8091, 0.9616], ["O", 0.2112, 0.3954, 0.769], ["O", 0.4574, 0.2203, 0.6938], ["O", 0.2536, 0.0477, 0.8959], ["O", 0.3072, 0.695, 0.6504], ["O", 0.1858, 0.2404, 0.861], ["O", 0.9262, 0.2239, 0.7791], ["O", 0.7314, 0.2242, 0.8604], ["O", 0.9384, 0.7239, 0.7839], ["O", 0.1413, 0.762, 0.836], ["O", 0.974, 0.8299, 0.8504], ["O", 0.9309, 0.8889, 0.695], ["Lu", 0.319, 0.7536, 0.829], ["O", 0.5494, 0.0337, 0.9624], ["O", 0.4659, 0.3083, 0.9195], ["B", 0.5769, 0.0459, 0.6723], ["Lu", 0.4981, 0.6646, 0.8822], ["O", 0.6344, 0.4106, 0.7475], ["O", 0.9283, 0.5689, 0.7509], ["B", 0.0953, 0.0843, 0.7862], ["O", 0.7189, 0.8825, 0.8868], ["B", 0.4342, 0.3127, 0.9482], ["Lu", 0.6853, 0.3311, 0.7042], ["O", 0.9511, 0.1043, 0.8459], ["O", 0.9702, 0.0927, 0.9151], ["O", 0.3808, 0.8215, 0.7822], ["O", 0.1063, 0.5247, 0.733], ["B", 0.3132, 0.4037, 0.7493], ["O", 0.6494, 0.1518, 0.9183], ["B", 0.4796, 0.2052, 0.6628], ["O", 0.4532, 0.4653, 0.7576], ["O", 0.5682, 0.3263, 0.8089], ["B", 0.9327, 0.3326, 0.7936], ["B", 0.4603, 0.9529, 0.7693], ["O", 0.3532, 0.9062, 0.8982], ["O", 0.1871, 0.1114, 0.7641], ["B", 0.5583, 0.4665, 0.7371], ["O", 0.5859, 0.9324, 0.6643], ["O", 0.4571, 0.7728, 0.9175], ["O", 0.3524, 0.4419, 0.8831], ["B", 0.9459, 0.9846, 0.9334], ["O", 0.3489, 0.7331, 0.9637], ["Lu", 0.621, 0.1635, 0.8196], ["O", 0.665, 0.1317, 0.6928], ["B", 0.3211, 0.3505, 0.8606], ["O", 0.8714, 0.3534, 0.7288], ["Lu", 0.0471, 0.5442, 0.8887], ["O", 0.1136, 0.806, 0.7447], ["B", 0.5974, 0.8664, 0.8309], ["O", 0.6612, 0.3733, 0.8821], ["O", 0.5922, 0.0464, 0.7792], ["O", 0.6908, 0.7871, 0.6526], ["O", 0.0062, 0.0102, 0.9598], ["B", 0.0198, 0.2493, 0.6616], ["O", 0.6905, 0.6204, 0.8078], ["B", 0.2551, 0.7752, 0.6646], ["O", 0.4041, 0.9781, 0.745], ["O", 0.3024, 0.6845, 0.876], ["B", 0.0004, 0.7115, 0.7599], ["O", 0.4303, 0.6815, 0.7241], ["Lu", 0.1599, 0.2898, 0.9139], ["B", 0.2338, 0.7402, 0.9497], ["O", 0.8456, 0.5406, 0.6911], ["O", 0.0201, 0.3416, 0.8946], ["O", 0.3623, 0.1975, 0.6474], ["Lu", 0.8669, 0.8259, 0.8146], ["Lu", 0.2749, 0.7387, 0.7359], ["O", 0.2111, 0.6864, 0.9222], ["B", 0.4739, 0.2866, 0.8312], ["O", 0.451, 0.5083, 0.6547], ["O", 0.3037, 0.5636, 0.807], ["O", 0.577, 0.5223, 0.7106], ["O", 0.0117, 0.0162, 0.6518], ["B", 0.7557, 0.8045, 0.9037], ["O", 0.8171, 0.3396, 0.8008], ["B", 0.6232, 0.1572, 0.9471], ["Lu", 0.7604, 0.6887, 0.6853], ["Lu", 0.0227, 0.2762, 0.7339], ["O", 0.1832, 0.3527, 0.9564], ["O", 0.4185, 0.3703, 0.8393], ["O", 0.1689, 0.0696, 0.6922], ["Lu", 0.2441, 0.0238, 0.7308], ["O", 0.5118, 0.4493, 0.9597], ["Lu", 0.6802, 0.4897, 0.9222], ["B", 0.0728, 0.7982, 0.8557], ["O", 0.9622, 0.4989, 0.6511], ["B", 0.9183, 0.5576, 0.9487], ["O", 0.2639, 0.3479, 0.7233], ["O", 0.6185, 0.7782, 0.7591], ["B", 0.7637, 0.3641, 0.8672], ["O", 0.1445, 0.15, 0.8132], ["O", 0.1111, 0.7968, 0.8854], ["O", 0.6662, 0.2896, 0.96], ["B", 0.9694, 0.4865, 0.7355], ["O", 0.7081, 0.897, 0.8139], ["O", 0.857, 0.8492, 0.9246], ["Lu", 0.7719, 0.0089, 0.7704], ["O", 0.1788, 0.8222, 0.6508], ["O", 0.6698, 0.6584, 0.9019], ["O", 0.5877, 0.7829, 0.9603], ["B", 0.4745, 0.7711, 0.9474], ["B", 0.2316, 0.9195, 0.8941], ["O", 0.8318, 0.6034, 0.961], ["O", 0.1487, 0.3275, 0.6487], ["B", 0.894, 0.5599, 0.6628], ["Lu", 0.4822, 0.707, 0.6749], ["O", 0.8875, 0.1847, 0.6496], ["Lu", 0.8025, 0.0111, 0.6859], ["O", 0.8984, 0.5371, 0.9194], ["O", 0.5376, 0.9443, 0.8377], ["O", 0.0241, 0.2206, 0.6899], ["Lu", 0.4839, 0.1553, 0.8924], ["O", 0.4858, 0.0696, 0.655], ["O", 0.6591, 0.8013, 0.7078], ["O", 0.8576, 0.6485, 0.6481], ["O", 0.955, 0.9901, 0.7831], ["O", 0.885, 0.4743, 0.8587], ["B", 0.0425, 0.9871, 0.6792], ["B", 0.3297, 0.7657, 0.9023], ["Lu", 0.3054, 0.304, 0.6789], ["Lu", 0.8441, 0.1279, 0.8833], ["O", 0.5149, 0.7232, 0.8375], ["O", 0.3445, 0.1946, 0.9621], ["O", 0.0027, 0.5216, 0.9629], ["O", 0.2926, 0.8032, 0.693], ["Lu", 0.7586, 0.4919, 0.7876], ["B", 0.5701, 0.7524, 0.7311], ["O", 0.0645, 0.4451, 0.8002], ["Lu", 0.5221, 0.6325, 0.7944], ["O", 0.8482, 0.0712, 0.7295]]}, "structure_after_r2scan": {"lattice_angstrom": [[9.567, 5.524, 0.0], [-9.567, 5.524, 0.0], [0.0, 0.0, 45.854]], "sites_fractional": [["Ga", 0.9929, 0.5006, 0.6114], ["Ga", 0.1643, 0.8313, 0.6118], ["Ga", 0.0007, 0.0007, 0.612], ["Ga", 0.1636, 0.3355, 0.6095], ["Ga", 0.3249, 0.6674, 0.6096], ["Ga", 0.3321, 0.1695, 0.6088], ["Ga", 0.4921, 0.5017, 0.6148], ["Ga", 0.6693, 0.8287, 0.615], ["Ga", 0.4965, 0.005, 0.6135], ["Ga", 0.6597, 0.3352, 0.614], ["Ga", 0.8321, 0.6652, 0.6089], ["Ga", 0.8361, 0.1683, 0.6102], ["N", 0.1587, 0.6647, 0.5964], ["N", 0.3315, 0.9997, 0.5977], ["N", 0.1642, 0.1678, 0.5969], ["N", 0.33, 0.5029, 0.5974], ["N", 0.5017, 0.8373, 0.6004], ["N", 0.4992, 0.3404, 0.5975], ["N", 0.662, 0.6629, 0.5983], ["N", 0.8306, 0.9964, 0.5985], ["N", 0.6656, 0.1686, 0.5998], ["N", 0.825, 0.4943, 0.5969], ["N", 0.0005, 0.835, 0.5977], ["N", 0.9982, 0.3377, 0.5968], ["Ga", 0.165, 0.6661, 0.5547], ["Ga", 0.3333, 0.9994, 0.5552], ["Ga", 0.1661, 0.1665, 0.5548], ["Ga", 0.3339, 0.5003, 0.5552], ["Ga", 0.5016, 0.8349, 0.5564], ["Ga", 0.5014, 0.3361, 0.5555], ["Ga", 0.6649, 0.6656, 0.5558], ["Ga", 0.8325, 0.9984, 0.5558], ["Ga", 0.6662, 0.1674, 0.5561], ["Ga", 0.8318, 0.4983, 0.555], ["Ga", 0.0008, 0.8341, 0.5552], ["Ga", 0.0001, 0.3347, 0.5548], ["N", 0.0, 0.5, 0.5413], ["N", 0.1667, 0.8333, 0.5413], ["N", 0.0, 0.0, 0.5413], ["N", 0.1667, 0.3333, 0.5413], ["N", 0.3333, 0.6667, 0.5413], ["N", 0.3333, 0.1667, 0.5413], ["N", 0.5, 0.5, 0.5413], ["N", 0.6667, 0.8333, 0.5413], ["N", 0.5, 0.0, 0.5413], ["N", 0.6667, 0.3333, 0.5413], ["N", 0.8333, 0.6667, 0.5413], ["N", 0.8333, 0.1667, 0.5413], ["Ga", 0.0, 0.5, 0.4986], ["Ga", 0.1667, 0.8333, 0.4986], ["Ga", 0.0, 0.0, 0.4986], ["Ga", 0.1667, 0.3333, 0.4986], ["Ga", 0.3333, 0.6667, 0.4986], ["Ga", 0.3333, 0.1667, 0.4986], ["Ga", 0.5, 0.5, 0.4986], ["Ga", 0.6667, 0.8333, 0.4986], ["Ga", 0.5, 0.0, 0.4986], ["Ga", 0.6667, 0.3333, 0.4986], ["Ga", 0.8333, 0.6667, 0.4986], ["Ga", 0.8333, 0.1667, 0.4986], ["N", 0.1667, 0.6667, 0.4847], ["N", 0.3333, 1.0, 0.4847], ["N", 0.1667, 0.1667, 0.4847], ["N", 0.3333, 0.5, 0.4847], ["N", 0.5, 0.8333, 0.4847], ["N", 0.5, 0.3333, 0.4847], ["N", 0.6667, 0.6667, 0.4847], ["N", 0.8333, 1.0, 0.4847], ["N", 0.6667, 0.1667, 0.4847], ["N", 0.8333, 0.5, 0.4847], ["N", 0.0, 0.8333, 0.4847], ["N", 1.0, 0.3333, 0.4847], ["Ga", 0.1667, 0.6667, 0.442], ["Ga", 0.3333, 1.0, 0.442], ["Ga", 0.1667, 0.1667, 0.442], ["Ga", 0.3333, 0.5, 0.442], ["Ga", 0.5, 0.8333, 0.442], ["Ga", 0.5, 0.3333, 0.442], ["Ga", 0.6667, 0.6667, 0.442], ["Ga", 0.8333, 1.0, 0.442], ["Ga", 0.6667, 0.1667, 0.442], ["Ga", 0.8333, 0.5, 0.442], ["Ga", 0.0, 0.8333, 0.442], ["Ga", 1.0, 0.3333, 0.442], ["N", 0.0, 0.5, 0.428], ["N", 0.1667, 0.8333, 0.428], ["N", 0.0, 0.0, 0.428], ["N", 0.1667, 0.3333, 0.428], ["N", 0.3333, 0.6667, 0.428], ["N", 0.3333, 0.1667, 0.428], ["N", 0.5, 0.5, 0.428], ["N", 0.6667, 0.8333, 0.428], ["N", 0.5, 0.0, 0.428], ["N", 0.6667, 0.3333, 0.428], ["N", 0.8333, 0.6667, 0.428], ["N", 0.8333, 0.1667, 0.428], ["Ga", 0.0, 0.5, 0.3853], ["Ga", 0.1667, 0.8333, 0.3853], ["Ga", 0.0, 0.0, 0.3853], ["Ga", 0.1667, 0.3333, 0.3853], ["Ga", 0.3333, 0.6667, 0.3853], ["Ga", 0.3333, 0.1667, 0.3853], ["Ga", 0.5, 0.5, 0.3853], ["Ga", 0.6667, 0.8333, 0.3853], ["Ga", 0.5, 0.0, 0.3853], ["Ga", 0.6667, 0.3333, 0.3853], ["Ga", 0.8333, 0.6667, 0.3853], ["Ga", 0.8333, 0.1667, 0.3853], ["N", 0.1667, 0.6667, 0.3714], ["N", 0.3333, 1.0, 0.3714], ["N", 0.1667, 0.1667, 0.3714], ["N", 0.3333, 0.5, 0.3714], ["N", 0.5, 0.8333, 0.3714], ["N", 0.5, 0.3333, 0.3714], ["N", 0.6667, 0.6667, 0.3714], ["N", 0.8333, 1.0, 0.3714], ["N", 0.6667, 0.1667, 0.3714], ["N", 0.8333, 0.5, 0.3714], ["N", 0.0, 0.8333, 0.3714], ["N", 1.0, 0.3333, 0.3714], ["H", 0.3333, 1.0, 0.3491], ["H", 0.1667, 0.1667, 0.3491], ["H", 0.3333, 0.5, 0.3491], ["H", 0.5, 0.8333, 0.3491], ["H", 0.6667, 0.6667, 0.3491], ["H", 0.6667, 0.1667, 0.3491], ["H", 0.8333, 0.5, 0.3491], ["H", 0.0, 0.8333, 0.3491], ["H", 1.0, 0.3333, 0.3491], ["Ga", 0.0013, 0.5003, 0.0014], ["Ga", 0.1711, 0.833, 0.0007], ["Ga", 0.0039, 0.0008, 0.9989], ["Ga", 0.1736, 0.3347, 0.9947], ["Ga", 0.3369, 0.6702, 0.0036], ["Ga", 0.3358, 0.1701, 0.0007], ["Ga", 0.5047, 0.495, 0.9989], ["Ga", 0.6576, 0.8262, 0.999], ["Ga", 0.5065, 0.0052, 0.0003], ["Ga", 0.6689, 0.329, 0.9997], ["Ga", 0.8368, 0.66, 0.9993], ["Ga", 0.8355, 0.1657, 0.0067], ["N", 0.1686, 0.6655, 0.0156], ["N", 0.337, 0.0021, 0.0135], ["N", 0.1674, 0.1688, 0.0136], ["N", 0.3397, 0.5018, 0.0126], ["N", 0.5026, 0.838, 0.0156], ["N", 0.5058, 0.3325, 0.0152], ["N", 0.6709, 0.6659, 0.0122], ["N", 0.8302, 0.9937, 0.0125], ["N", 0.6714, 0.1676, 0.0162], ["N", 0.8327, 0.4947, 0.0151], ["N", 0.0017, 0.832, 0.0127], ["N", 0.0058, 0.3329, 0.0128], ["Ga", 0.1668, 0.6669, 0.0574], ["Ga", 0.334, 0.0007, 0.0562], ["Ga", 0.1671, 0.1679, 0.0558], ["Ga", 0.3341, 0.499, 0.0558], ["Ga", 0.5009, 0.8348, 0.0573], ["Ga", 0.501, 0.3334, 0.0568], ["Ga", 0.667, 0.6658, 0.0556], ["Ga", 0.8327, 0.9971, 0.0566], ["Ga", 0.6659, 0.1673, 0.0579], ["Ga", 0.8324, 0.4989, 0.0568], ["Ga", 1.0, 0.8329, 0.0559], ["Ga", 0.0032, 0.3351, 0.0565], ["N", 0.0, 0.5, 0.0706], ["N", 0.1667, 0.8333, 0.0706], ["N", 0.0, 0.0, 0.0706], ["N", 0.1667, 0.3333, 0.0706], ["N", 0.3333, 0.6667, 0.0706], ["N", 0.3333, 0.1667, 0.0706], ["N", 0.5, 0.5, 0.0706], ["N", 0.6667, 0.8333, 0.0706], ["N", 0.5, 0.0, 0.0706], ["N", 0.6667, 0.3333, 0.0706], ["N", 0.8333, 0.6667, 0.0706], ["N", 0.8333, 0.1667, 0.0706], ["Ga", 0.0, 0.5, 0.1133], ["Ga", 0.1667, 0.8333, 0.1133], ["Ga", 0.0, 0.0, 0.1133], ["Ga", 0.1667, 0.3333, 0.1133], ["Ga", 0.3333, 0.6667, 0.1133], ["Ga", 0.3333, 0.1667, 0.1133], ["Ga", 0.5, 0.5, 0.1133], ["Ga", 0.6667, 0.8333, 0.1133], ["Ga", 0.5, 0.0, 0.1133], ["Ga", 0.6667, 0.3333, 0.1133], ["Ga", 0.8333, 0.6667, 0.1133], ["Ga", 0.8333, 0.1667, 0.1133], ["N", 0.1667, 0.6667, 0.1272], ["N", 0.3333, 1.0, 0.1272], ["N", 0.1667, 0.1667, 0.1272], ["N", 0.3333, 0.5, 0.1272], ["N", 0.5, 0.8333, 0.1272], ["N", 0.5, 0.3333, 0.1272], ["N", 0.6667, 0.6667, 0.1272], ["N", 0.8333, 1.0, 0.1272], ["N", 0.6667, 0.1667, 0.1272], ["N", 0.8333, 0.5, 0.1272], ["N", 0.0, 0.8333, 0.1272], ["N", 1.0, 0.3333, 0.1272], ["Ga", 0.1667, 0.6667, 0.1699], ["Ga", 0.3333, 1.0, 0.1699], ["Ga", 0.1667, 0.1667, 0.1699], ["Ga", 0.3333, 0.5, 0.1699], ["Ga", 0.5, 0.8333, 0.1699], ["Ga", 0.5, 0.3333, 0.1699], ["Ga", 0.6667, 0.6667, 0.1699], ["Ga", 0.8333, 1.0, 0.1699], ["Ga", 0.6667, 0.1667, 0.1699], ["Ga", 0.8333, 0.5, 0.1699], ["Ga", 0.0, 0.8333, 0.1699], ["Ga", 1.0, 0.3333, 0.1699], ["N", 0.0, 0.5, 0.1839], ["N", 0.1667, 0.8333, 0.1839], ["N", 0.0, 0.0, 0.1839], ["N", 0.1667, 0.3333, 0.1839], ["N", 0.3333, 0.6667, 0.1839], ["N", 0.3333, 0.1667, 0.1839], ["N", 0.5, 0.5, 0.1839], ["N", 0.6667, 0.8333, 0.1839], ["N", 0.5, 0.0, 0.1839], ["N", 0.6667, 0.3333, 0.1839], ["N", 0.8333, 0.6667, 0.1839], ["N", 0.8333, 0.1667, 0.1839], ["Ga", 0.0, 0.5, 0.2266], ["Ga", 0.1667, 0.8333, 0.2266], ["Ga", 0.0, 0.0, 0.2266], ["Ga", 0.1667, 0.3333, 0.2266], ["Ga", 0.3333, 0.6667, 0.2266], ["Ga", 0.3333, 0.1667, 0.2266], ["Ga", 0.5, 0.5, 0.2266], ["Ga", 0.6667, 0.8333, 0.2266], ["Ga", 0.5, 0.0, 0.2266], ["Ga", 0.6667, 0.3333, 0.2266], ["Ga", 0.8333, 0.6667, 0.2266], ["Ga", 0.8333, 0.1667, 0.2266], ["N", 0.1667, 0.6667, 0.2405], ["N", 0.3333, 1.0, 0.2405], ["N", 0.1667, 0.1667, 0.2405], ["N", 0.3333, 0.5, 0.2405], ["N", 0.5, 0.8333, 0.2405], ["N", 0.5, 0.3333, 0.2405], ["N", 0.6667, 0.6667, 0.2405], ["N", 0.8333, 1.0, 0.2405], ["N", 0.6667, 0.1667, 0.2405], ["N", 0.8333, 0.5, 0.2405], ["N", 0.0, 0.8333, 0.2405], ["N", 1.0, 0.3333, 0.2405], ["H", 0.3333, 1.0, 0.2628], ["H", 0.1667, 0.1667, 0.2628], ["H", 0.3333, 0.5, 0.2628], ["H", 0.5, 0.8333, 0.2628], ["H", 0.6667, 0.6667, 0.2628], ["H", 0.6667, 0.1667, 0.2628], ["H", 0.8333, 0.5, 0.2628], ["H", 0.0, 0.8333, 0.2628], ["H", 1.0, 0.3333, 0.2628], ["O", 0.6188, 0.3212, 0.6545], ["B", 0.1879, 0.469, 0.7923], ["B", 0.098, 0.1809, 0.84], ["O", 0.4535, 0.1899, 0.8443], ["O", 0.1818, 0.8134, 0.9613], ["O", 0.2057, 0.3983, 0.7689], ["O", 0.4557, 0.2167, 0.6943], ["O", 0.2703, 0.0668, 0.8957], ["O", 0.304, 0.6827, 0.6493], ["O", 0.2033, 0.2636, 0.861], ["O", 0.9195, 0.2248, 0.7798], ["O", 0.726, 0.2314, 0.8601], ["O", 0.9464, 0.738, 0.7845], ["O", 0.1352, 0.7474, 0.8402], ["O", 0.9998, 0.8607, 0.8497], ["O", 0.9263, 0.8904, 0.695], ["Lu", 0.3205, 0.7572, 0.828], ["O", 0.5606, 0.0383, 0.962], ["O", 0.4777, 0.3195, 0.9196], ["B", 0.5741, 0.0449, 0.6731], ["Lu", 0.5162, 0.6911, 0.8811], ["O", 0.6426, 0.4314, 0.7468], ["O", 0.9315, 0.582, 0.7508], ["B", 0.1009, 0.0975, 0.7872], ["O", 0.7308, 0.9017, 0.8869], ["B", 0.4448, 0.3204, 0.9483], ["Lu", 0.6842, 0.3333, 0.7044], ["O", 0.9663, 0.1344, 0.8476], ["O", 0.9837, 0.1149, 0.9153], ["O", 0.3675, 0.8315, 0.782], ["O", 0.1038, 0.5303, 0.7328], ["B", 0.3037, 0.4008, 0.749], ["O", 0.6625, 0.161, 0.9182], ["B", 0.4782, 0.2026, 0.663], ["O", 0.4433, 0.4557, 0.7571], ["O", 0.5661, 0.3371, 0.8054], ["B", 0.928, 0.3358, 0.7936], ["B", 0.456, 0.9591, 0.7686], ["O", 0.3626, 0.9191, 0.8996], ["O", 0.1928, 0.1236, 0.7651], ["B", 0.5489, 0.4649, 0.7363], ["O", 0.5777, 0.9269, 0.667], ["O", 0.4662, 0.7848, 0.918], ["O", 0.3772, 0.4663, 0.8815], ["B", 0.9571, 0.0067, 0.9338], ["O", 0.3534, 0.738, 0.9637], ["Lu", 0.6173, 0.1701, 0.8187], ["O", 0.6655, 0.1349, 0.6927], ["B", 0.3364, 0.3746, 0.8591], ["O", 0.8673, 0.3614, 0.73], ["Lu", 0.0588, 0.5658, 0.8861], ["O", 0.1171, 0.8183, 0.7443], ["B", 0.6023, 0.8803, 0.8301], ["O", 0.6698, 0.3906, 0.8817], ["O", 0.5887, 0.0485, 0.7787], ["O", 0.6839, 0.7856, 0.6541], ["O", 0.0153, 0.0346, 0.9605], ["B", 0.0137, 0.2432, 0.662], ["O", 0.7021, 0.6299, 0.8107], ["B", 0.2551, 0.7638, 0.6639], ["O", 0.406, 0.9844, 0.7432], ["O", 0.3181, 0.7021, 0.8758], ["B", 0.0051, 0.7249, 0.76], ["O", 0.4269, 0.6811, 0.7278], ["Lu", 0.1735, 0.3122, 0.913], ["B", 0.2386, 0.7449, 0.9494], ["O", 0.8425, 0.5422, 0.691], ["O", 0.0333, 0.364, 0.8942], ["O", 0.3613, 0.1969, 0.6479], ["Lu", 0.873, 0.838, 0.8161], ["Lu", 0.2726, 0.743, 0.7364], ["O", 0.219, 0.6944, 0.9217], ["B", 0.4779, 0.3047, 0.8286], ["O", 0.45, 0.511, 0.6542], ["O", 0.2984, 0.5637, 0.8076], ["O", 0.552, 0.5058, 0.7086], ["O", 0.0132, 0.0133, 0.6514], ["B", 0.7689, 0.8247, 0.904], ["O", 0.8128, 0.3439, 0.8007], ["B", 0.6341, 0.1634, 0.947], ["Lu", 0.7554, 0.6883, 0.6859], ["Lu", 0.0141, 0.2785, 0.7343], ["O", 0.1965, 0.3671, 0.9564], ["O", 0.4256, 0.3952, 0.8352], ["O", 0.1648, 0.0748, 0.6928], ["Lu", 0.248, 0.0375, 0.7311], ["O", 0.5213, 0.4566, 0.96], ["Lu", 0.69, 0.5068, 0.9216], ["B", 0.0825, 0.8117, 0.8576], ["O", 0.9608, 0.5016, 0.6511], ["B", 0.9267, 0.5662, 0.9479], ["O", 0.2525, 0.346, 0.723], ["O", 0.6103, 0.7645, 0.7639], ["B", 0.7672, 0.3743, 0.8665], ["O", 0.1522, 0.1688, 0.8136], ["O", 0.1194, 0.8168, 0.8875], ["O", 0.675, 0.294, 0.9602], ["B", 0.9682, 0.4949, 0.7359], ["O", 0.7284, 0.931, 0.8181], ["O", 0.8684, 0.8709, 0.9253], ["Lu", 0.7684, 0.0066, 0.7721], ["O", 0.1829, 0.8179, 0.6511], ["O", 0.6857, 0.6788, 0.9015], ["O", 0.592, 0.7854, 0.9606], ["B", 0.4804, 0.7773, 0.9476], ["B", 0.2441, 0.937, 0.8952], ["O", 0.84, 0.6122, 0.9605], ["O", 0.1455, 0.3199, 0.6499], ["B", 0.8922, 0.5623, 0.6628], ["Lu", 0.4731, 0.7051, 0.6779], ["O", 0.8832, 0.1779, 0.649], ["Lu", 0.7958, 0.0093, 0.688], ["O", 0.9091, 0.5506, 0.9185], ["O", 0.5311, 0.9495, 0.8363], ["O", 0.0076, 0.2175, 0.6907], ["Lu", 0.4979, 0.171, 0.8916], ["O", 0.4859, 0.0694, 0.655], ["O", 0.6558, 0.7932, 0.7118], ["O", 0.8552, 0.6509, 0.6483], ["O", 0.9611, 0.001, 0.7843], ["O", 0.8896, 0.4797, 0.8576], ["B", 0.0401, 0.9891, 0.6794], ["B", 0.3398, 0.7787, 0.9025], ["Lu", 0.3189, 0.3149, 0.6797], ["Lu", 0.8526, 0.1495, 0.8841], ["O", 0.5231, 0.7343, 0.835], ["O", 0.3547, 0.2012, 0.9619], ["O", 0.008, 0.5269, 0.9624], ["O", 0.2975, 0.7858, 0.6921], ["Lu", 0.7677, 0.5053, 0.7876], ["B", 0.5658, 0.7455, 0.7354], ["O", 0.0597, 0.4515, 0.799], ["Lu", 0.5111, 0.5953, 0.7984], ["O", 0.8411, 0.0714, 0.7311]]}, "definitions": "The barrier for holes is the channel's valence edge less the insulator's, and that for electrons is the insulator's conduction edge less the channel's. By our own rule, the glass's valence edge passes over one filled level for every 20 anions, which in oxides usually puts it 0.2 to 0.7 eV under the highest, and with nitrogen can put it further. Its conduction edge passes over up to as many empty levels that are spread over fewer than ten atoms.", "run_times": ["r²SCAN and HSE06 on the channel's crystal (4 atoms): 11 s on 16 vCPUs (Intel Xeon).", "melt, quench and vibrations of the glass with PET-MAD, 6 runs (120 atoms): 993 to 2,973 s each on 4 vCPUs (AMD EPYC, Intel Xeon).", "r²SCAN relaxation of the glass in the DFT code, 6 runs (120 atoms): 394 to 1,759 s each on 16 vCPUs (Intel Xeon).", "levels of the glass in the DFT code, once with HSE06 and twice with dielectric-dependent PBE0, 6 runs (120 atoms): 572 to 1,559 s each on 16 vCPUs (Intel Xeon).", "melt and quench of the insulator on the channel with PET-MAD, 10 runs (302 atoms): 562 to 1,862 s each on 16 vCPUs (AMD EPYC, Intel Xeon).", "r²SCAN relaxation of the stack in the DFT code, 10 runs (392 atoms): 694 to 1,158 s each on 16 vCPUs (Intel Xeon)."]}